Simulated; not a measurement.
{"formula": "PbCdF4", "space_group": "P4/mmm", "property": "electric field gradients and quadrupole couplings", "method": {"name": "r²SCAN", "program": "dft", "known_error": "In our tests on 74 crystals, 83 quadrupole couplings of various elements lay typically 10% from the measured ones, and within 25% four times in five, though small ones can be far off."}, "notes": ["The gradients are for atoms at rest. Vzz is the tensor's principal value of largest size.", "Spin–orbit coupling is left out, which can move the gradients at and beside Pb. In our tests it moved some heavy elements' by next to nothing, and Bi's in Bi₂Se₃ by over half.", "We haven't compared a gradient at Pb with measurement, so the known error doesn't cover it.", "The remaining notes are on the crystal's structure and ground state.", "Without spin–orbit coupling, the gap in r²SCAN of a halide of Tl or Pb is typically about 10% too narrow.", "With spin–orbit coupling a gap in r²SCAN is usually too narrow, so it needn't be nearer the real one than the gap without."], "values": {"sites": {"Pb": {"Vzz_1e21_V_per_m2": -4.59, "asymmetry": 0.0}, "Cd": {"Vzz_1e21_V_per_m2": 1.51, "asymmetry": 0.0, "Vzz_axis": "along c"}, "F": {"Vzz_1e21_V_per_m2": -2.6, "asymmetry": 0.64}}}, "structure": {"cell": {"a": 3.954, "c": 5.757}, "sites": [["Pb", "1a", 0, 0, 0], ["Cd", "1d", 0.5, 0.5, 0.5], ["F", "4i", 0, 0.5, 0.2712]], "relaxed_in": "r²SCAN", "starting_structure": "a calculated one, made by putting other elements into a structure from the Materials Project or the Crystallography Open Database and relaxing it with the learned potential PET-OMat"}, "ground_state": {"method": "r²SCAN", "program": "dft", "energy_above_hull_meV_per_atom": 21, "magnetic_order": "none"}, "notes_on_the_results": {"notes": ["The remaining notes are on the crystal's structure and ground state.", "The crystal's relaxation began in space group I4/mcm with 12 atoms in the primitive cell, and ended within 0.03 Å of the higher symmetry of space group P4/mmm."]}, "run_times": {"this_property": ["r²SCAN single point with electric field gradients (6 atoms, 392 k-points): 3 s on 4 vCPUs (AMD EPYC)."]}}